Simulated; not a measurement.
{"formula": "La2Pd12As7", "space_group": "P-3", "property": "plasma frequency and Fermi velocity", "method": {"name": "r²SCAN", "program": "The DFT code and BoltzTraP2 26.3.1", "known_error": "In our tests on 28 metals, its plasma frequencies missed the measured ones by 13% in the median and were mostly too high, most of all in the magnets Fe and FeSn, at 1.7 and 2.6 times the measured."}, "notes": ["BoltzTraP2 interpolated the bands from 2146 irreducible k-points. The sums over the Fermi surface are at 300 K, without spin–orbit coupling. The plasma frequency is Drude's, unscreened. All electrons are taken to have one mean free path λ, which isn't calculated. Correlations that make electrons heavier are left out."], "structure": {"cell": {"a": 10.025, "c": 4.197}, "sites": [["La", "2d", "1/3", "2/3", 0.2536], ["Pd", "6g", 0.0572, 0.435, 0.7514], ["Pd", "6g", 0.1113, 0.2502, 0.278], ["As", "1a", 0, 0, 0], ["As", "6g", 0.1121, 0.7054, 0.7561]], "relaxed_in": "r²SCAN", "starting_structure": "a calculated one from the Alexandria database"}, "values": {"plasma_frequency_eV": 2.67, "rms_fermi_velocity_1e5_m_per_s": 3.26, "resistivity_times_mean_free_path_1e-16_ohm_m2": 24.4, "lowest_plasma_frequency_eV": 2.12, "highest_plasma_frequency_eV": 3.53, "resistivity_times_mean_free_path_along_best_axis_1e-16_ohm_m2": 14.9, "resistivity_times_mean_free_path_along_worst_axis_1e-16_ohm_m2": 36.0}, "ground_state": {"method": "r²SCAN", "program": "dft", "energy_above_hull_meV_per_atom": 0, "magnetic_order": "none"}, "notes_on_the_results": {"notes": ["The plasma frequency is 2.12 eV in the ab plane and 3.53 along c, with a root mean square of 2.67. On their own k-mesh, these sums have 0.45 states per eV and atom at the Fermi level.", "The resistivity times λ is 36.0 × 10⁻¹⁶ Ω m² in the ab plane and 14.9 along c, with a harmonic mean of 24.4."]}, "run_times": {"this_property": ["r²SCAN single point with band energies, 13 runs (21 atoms, 144 k-points): from 34 s (bands at 116 k-points) to 3.6 min (bands at 320 k-points) on 16 vCPUs, summing to 23 min.", "BoltzTraP2, band interpolation and Boltzmann transport, 5 runs (21 atoms, 9 bands): from 5 s (50 irreducible k-points) to 36 s (2,146 irreducible k-points) on 4 vCPUs (AMD EPYC), summing to 59 s.", "Together these used 6.1 vCPU-hours."]}}